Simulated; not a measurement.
{"formula": "CaSe", "space_group": "Fm-3m", "property": "the gap and the moments in HISS, a hybrid with two range separations", "method": {"name": "a middle-range hybrid, starting from the crystal as relaxed in r²SCAN+rVV10", "program": "dft", "run_in": "HISS", "in_general": "HISS has exact exchange only at middle range (Lucero et al., 2012). Spin–orbit coupling and zero-point motion are left out. Allowing for those, in our tests it usually beat HSE06 in main-group semiconductors above 1.5 eV (tetrahedral ones mostly within 0.3), copper and silver halides, and wide-gap ionic crystals, though there it stays too narrow. Narrower gaps were too wide, and transition-metal oxides' by up to 3 eV. The DFT code gives the levels and the moments, and our own scripts find the band edges among them.", "caveats": ["The authors of HISS fitted its three parameters partly to the band gaps of a small set of solids, and this crystal may have been among them."]}, "notes": ["The DFT code calculated the crystal as relaxed in r²SCAN+rVV10, with no atom moved, in HISS, which has exact exchange only at middle range, on PBE: at most 36%, where two electrons are 0.8 Å apart, and none where they meet or are far apart."], "values": {"band_gap_by_HISS_in_eV": 3.41, "excess_of_the_least_direct_gap_over_the_band_gap_by_HISS_in_eV": 1.09}, "structure": {"cell": {"a": 5.909}, "sites": [["Ca", "4a", 0, 0, 0], ["Se", "4b", 0.5, 0.5, 0.5]], "relaxed_in": "r²SCAN+rVV10", "starting_structure": "a measured one from the Crystallography Open Database"}, "notes_on_the_results": {"notes": ["Band gap (HISS): 3.41 eV, indirect, from Γ to X. The least direct gap is 4.50 eV, at X. r²SCAN+rVV10's own gap is 2.45 eV, and its least direct gap is 3.41 eV."]}, "run_times": {"this_calculation": ["HISS single point (2 atoms, 6×6×6 k-mesh): 4 s on 16 vCPUs (Intel Xeon)."]}}